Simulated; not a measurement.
{"title": "CHF₃ breaking its C–F bond, on bare Ni(111)", "sort": "an etchant's dissociation", "process": "chemical etching, by neutral molecules or atoms in a vacuum, with no ions, light or solvent", "equation": "the surface + CHF₃(g) → CHF₂ (on 1 Ni) + F (on 3 Ni)", "notation": "A star marks an atom that is bound to the rest of the solid, a dot a dangling bond, and (g) one molecule or atom in the gas.", "surface": "bare Ni(111).", "molecules": ["CHF₃, trifluoromethane"], "series": [{"series": "A molecule breaks one of its bonds on a bare surface (the surface: bare Ni(111))", "what_changes": "the etchant", "here": "CHF₃"}, {"series": "A molecule breaks one of its bonds on a bare surface (the etchant: CHF₃)", "what_changes": "the surface and its site", "here": "bare Ni(111)"}], "method": {"slab": "The slab was cut from the bulk crystal, with 4 atomic layers. The lowest 2 are held at the bulk's places. For this record DFT relaxed all but the 32 held atoms of the slab's 64 (Ni₆₄), in a periodic cell of 9.80 by 9.80 Å at 120° (0.83 nm²) that is 25 Å high.", "dft": "Plane-wave PAW DFT, with a cutoff of 570 eV (around which the plane waves fade out), a 3×3 mesh of k-points shifted from Γ by 0.5 and 0.5 of a step, Gaussian smearing of 0.2 eV and a dipole correction. Each gas is one molecule in a box, at the same cutoff. Structures were converged on r²SCAN+rVV10's own forces, to 0.03 eV/Å unless a doubt says otherwise, by our optimiser, in which a learned potential only chooses the next point. Each energy is then a single point with a search for lower electronic states, magnetic ones included. That search keeps the metal's magnetic order.", "search": "Paths were searched with the potential PET-MAD (PET-MAD-S 1.6, learned from r²SCAN without spin), with D3(BJ) added. From 2 choices of reacting atoms it relaxed 112 poses with the bonds half made, tried to climb from 22 of them to saddles, and drove the bonds from 26 other starts, and found 2 paths, repeats included. The choices were of these sorts: with only F drawn to Ni; with F drawn to Ni and C to Ni. One of the lowest paths was then tried in DFT. Each saddle has a negative curvature in DFT, and was followed down on both sides. A lower path, or another reaction altogether, may exist. Any barrier between the gas and the path's start wasn't searched for in DFT. Beside those counts, a second search from 36 new starts, with another learned potential, offered DFT two further paths. The path that is given came from it. The lowest product was sought from poses of the whole gas, and then by 410 relaxations in another learned potential, with the fragments set down at random sites or as in like cases' products. DFT relaxed 4 of the forms that those searches gave. The times that are listed leave out those searches' runs on the potentials.", "zero_point_terms": "They are harmonic, from the vibrations of 6 atoms at and around the reacting bonds, with all the others held."}, "known_errors": ["This sort of step hasn't been checked against measurements. Where 17 saddles from the same search were set against experiments, mostly for small molecules on silicon and metals, r²SCAN+rVV10's energy from the gas was off by 0.38 eV on average (70% of their mean size), and too low in 16. In a related check of 14 measured bonds of H, O, Cl and I atoms to metals, r²SCAN+rVV10 overbound by a mean 12% (28% in the four with a halogen), where RPBE erred by 5%.", "In a random 44 steps with a whole barrier, a harder search from another seed moved that by a mean 0.04 eV (3%), and lowered no highest saddle by over 0.05 eV, but in two it found only a barrier 0.3 or 0.5 eV (5 or 48%) higher. Of eight with a partial or stray path, it lowered one by 1.05 eV (75% of those barriers' mean). Of 11 with no barrier, it gave a saddle in one. ", "Energies are electronic ones, extrapolated to no smearing, with no zero-point, thermal or entropy terms and no spin–orbit coupling. They hold for this slab and coverage, and the slab's size wasn't varied for this case."], "reacting_bonds": {"mechanism_searched": "One C–F bond parts. The halves were drawn towards open atoms of the surface, but are free to end anywhere, or to part further.", "site_and_mechanism": "with only F drawn to Ni", "bonds_to_break": ["F67–C65"], "pairs_that_the_search_drew_together": ["Ni49–F67"]}, "outcome": "One saddle was found on the path. The lowest product found with no other bond of the gas parted is another form of CHF₂ (on 1 Ni) + F (on 3 Ni).", "values": [{"quantity": "barrier", "definition": "The energy of the saddle less that of the path's start.", "eV": {"r²SCAN+rVV10": 1.52, "rev-vdW-DF2": 1.56, "RPBE": 1.74}, "agreement": "The slab's 2 methods with dispersion span 0.04 eV, or 3% of r²SCAN+rVV10's value.", "zero_point_term_to_add_eV": {"r²SCAN+rVV10": -0.12}}, {"quantity": "saddle's energy from the gas", "definition": "The energy of the saddle less that of the reactants apart. It's negative where the saddle lies below the gas's level.", "eV": {"r²SCAN+rVV10": 1.27, "rev-vdW-DF2": 1.43, "RPBE": 1.97}, "zero_point_term_to_add_eV": {"r²SCAN+rVV10": -0.11}}, {"quantity": "reverse barrier", "definition": "The energy of the saddle less that of the path's end.", "eV": {"r²SCAN+rVV10": 1.85, "rev-vdW-DF2": 1.49, "RPBE": 1.22}, "agreement": "The slab's 2 methods with dispersion span 0.36 eV, or 19% of r²SCAN+rVV10's value.", "zero_point_term_to_add_eV": {"r²SCAN+rVV10": -0.04}}, {"quantity": "largest rise", "definition": "Each method's own largest rise from one state to a later one, between the reactants and the products, among the states that it calculated. In r²SCAN+rVV10 it's from the path's start to the saddle.", "eV": {"r²SCAN+rVV10": 1.52, "rev-vdW-DF2": 1.56, "RPBE": 1.97}, "agreement": "The slab's 2 methods with dispersion span 0.04 eV, or 3% of r²SCAN+rVV10's value.", "zero_point_term_to_add_eV": {"r²SCAN+rVV10": -0.12}}, {"quantity": "adsorption energy", "definition": "The energy of the path's start less that of the reactants apart. It's negative where the gas binds, before it reacts. Only places near the reacting sites were searched.", "eV": {"r²SCAN+rVV10": -0.25, "rev-vdW-DF2": -0.13, "RPBE": 0.23}, "zero_point_term_to_add_eV": {"r²SCAN+rVV10": 0.01}}, {"quantity": "reaction energy", "definition": "The energy of the path's end less that of the reactants apart. It's negative where the step releases energy. The product is the minimum in which this path ends, and may not be the lowest.", "eV": {"r²SCAN+rVV10": -0.58, "rev-vdW-DF2": -0.06, "RPBE": 0.75}, "zero_point_term_to_add_eV": {"r²SCAN+rVV10": -0.07}}, {"quantity": "reaction energy to the lowest product found", "definition": "The energy of the same bond's splitting, to the lowest product of a separate search over sites and conformers, which a learned potential proposed and DFT relaxed. No path to that product was calculated. This case's series take this value. In it C65 is bonded to H66, F69, F68 and Ni49; F67 is bonded to Ni52, Ni64 and Ni63.", "eV": {"r²SCAN+rVV10": -0.74, "rev-vdW-DF2": -0.11, "RPBE": 0.73}}], "rate_constants": {"about": "log₁₀ of rates in s⁻¹ over one saddle at one site, by harmonic transition-state theory. Each takes its method's energies, and r²SCAN+rVV10's quantum vibrations of the atoms that the zero-point terms cover, with those under 50 cm⁻¹ raised to that. The spread is that of the methods with dispersion. It isn't the whole error, since tunnelling, other paths, anharmonic motion and the other atoms' entropy are left out. None is given where a barrier is too low for the theory, or from a molecule that the method binds by under 3kT. They haven't been checked against measurements, and aren't rates of growth or etching.", "tables": [{"of": "From the gas over the saddle. It's for a free site and an ideal gas at 1 Torr, and holds while adsorbed molecules mostly desorb again. None is given where they would mostly fill the site.", "rates": [{"celsius": 25, "log10_per_second": {"r²SCAN+rVV10": -17.9, "rev-vdW-DF2": -20.6, "RPBE": -29.7}, "spread_in_decades": 2.7}, {"celsius": 250, "log10_per_second": {"r²SCAN+rVV10": -8.7, "rev-vdW-DF2": -10.2, "RPBE": -15.4}, "spread_in_decades": 1.5}, {"celsius": 600, "log10_per_second": {"r²SCAN+rVV10": -3.5, "rev-vdW-DF2": -4.5, "RPBE": -7.6}, "spread_in_decades": 1.0}]}, {"of": "From the path's start over the saddle. The molecule can desorb instead, so this doesn't rank gases by how readily they react.", "rates": [{"celsius": 25, "log10_per_second": {"r²SCAN+rVV10": -11.4, "rev-vdW-DF2": -12.1, "RPBE": null}, "spread_in_decades": 0.7}, {"celsius": 250, "log10_per_second": {"r²SCAN+rVV10": -0.9, "rev-vdW-DF2": null, "RPBE": null}}, {"celsius": 600, "log10_per_second": {"r²SCAN+rVV10": 4.8, "rev-vdW-DF2": null, "RPBE": null}}]}, {"of": "Backwards from the path's end over the saddle.", "rates": [{"celsius": 25, "log10_per_second": {"r²SCAN+rVV10": -17.1, "rev-vdW-DF2": -11.0, "RPBE": -6.3}, "spread_in_decades": 6.1}, {"celsius": 250, "log10_per_second": {"r²SCAN+rVV10": -3.6, "rev-vdW-DF2": -0.1, "RPBE": 2.5}, "spread_in_decades": 3.5}, {"celsius": 600, "log10_per_second": {"r²SCAN+rVV10": 3.6, "rev-vdW-DF2": 5.7, "RPBE": 7.3}, "spread_in_decades": 2.1}]}]}, "states": {"about": "All of these are r²SCAN+rVV10's, unless a key names another method. An atom's number is its place in the cell, and a bonded neighbour is any atom within about 1.3 times the sum of the covalent radii, which at a saddle can be a mere contact. Energies count from the surface before the step, with any arriving gas far away. An imaginary wavenumber is from DFT's curvature along a direction that the optimiser's model gave, so its size is a lower limit. Stiff vibrations are the harmonic ones above 1300 cm⁻¹, of the atoms around the reacting bonds alone. Atoms' moments are Hirshfeld's. Where a molecule has no bound empty level, its LUMO is a state of its box. A d band's centre is taken from 10 eV below the Fermi level to 5 eV above. The dipole is the whole cell's, and is positive where its positive end is on top.", "in_order": [{"state": "the surface before the step", "is": "a minimum", "bonded_neighbours_Å": {"Ni49": "9 Ni at 2.44 to 2.45"}, "bader_charges_e": {"Ni49": -0.03}, "moments_muB": {"cell": 50.64, "Ni49": 0.81}, "work_function_eV": 4.99, "d_band_centres_from_the_fermi_level_eV": {"Ni49": -1.93}, "cell's_moment_by_method_muB": {"r²SCAN+rVV10": 50.6, "rev-vdW-DF2": 41.1, "RPBE": 41.9}, "dipole_e_Å": 0.0}, {"state": "the arriving gas", "is": "a molecule of CHF₃", "lengths_Å": {"F67–C65": 1.34}, "stiff_vibrations_per_cm": [1378, 1383, 3103], "bonded_neighbours_Å": {"C65": "H66 1.09, F68 1.34, F67 1.34, F69 1.34", "F67": "C65 1.34"}, "bader_charges_e": {"C65": 1.93, "F67": -0.67}, "homo_lumo_gap_eV": {"r²SCAN+rVV10": 9.86}}, {"state": "the path's start", "is": "a minimum", "energy_eV": -0.25, "lengths_Å": {"F67–C65": 1.35, "Ni49–F67": 3.71}, "stiff_vibrations_per_cm": [1366, 1367, 3074], "bonded_neighbours_Å": {"Ni49": "9 Ni at 2.43 to 2.45", "C65": "H66 1.09, F68 1.33, F69 1.34, F67 1.35", "F67": "C65 1.35"}, "bader_charges_e": {"Ni49": -0.04, "C65": 1.9, "F67": -0.69, "sum over the atoms from the gas": -0.05}, "moments_muB": {"cell": 50.59, "Ni49": 0.8, "C65": 0.0, "F67": 0.0}, "work_function_eV": 5.01, "dipole_e_Å": -0.01}, {"state": "the saddle", "is": "a saddle", "energy_eV": 1.27, "lengths_Å": {"F67–C65": 2.04, "Ni49–F67": 2.11}, "imaginary_wavenumber_per_cm": 379, "stiff_vibrations_per_cm": [1381, 3160], "bonded_neighbours_Å": {"Ni49": "F67 2.11, 9 Ni at 2.40 to 2.51", "C65": "H66 1.08, F69 1.30, F68 1.30", "F67": "Ni50 2.09, Ni49 2.11, Ni54 2.22"}, "bader_charges_e": {"Ni49": 0.14, "C65": 1.5, "F67": -0.68, "sum over the atoms from the gas": -0.35}, "moments_muB": {"cell": 50.01, "Ni49": 0.84, "C65": -0.33, "F67": 0.04}, "work_function_eV": 4.37, "dipole_e_Å": 0.28, "other_bonds_since_the_reactants": "Ni50–F67 and Ni54–F67 formed"}, {"state": "the path's end", "is": "a minimum", "energy_eV": -0.58, "lengths_Å": {"F67–C65": 3.14, "Ni49–F67": 2.02}, "stiff_vibrations_per_cm": [1327, 2979], "bonded_neighbours_Å": {"Ni49": "F67 2.02, 9 Ni at 2.42 to 2.53", "C65": "H66 1.10, F68 1.37, F69 1.39, Ni61 1.92", "F67": "Ni54 1.99, Ni50 2.02, Ni49 2.02"}, "bader_charges_e": {"Ni49": 0.22, "C65": 0.98, "F67": -0.68, "sum over the atoms from the gas": -0.99}, "moments_muB": {"cell": 50.08, "Ni49": 0.86, "C65": -0.02, "F67": 0.08}, "work_function_eV": 5.34, "dipole_e_Å": -0.16, "other_bonds_since_the_reactants": "Ni50–F67, Ni54–F67 and Ni61–C65 formed"}]}, "structures": {"about": "Positions in Å of the reacting groups and the atoms that hold them, with the vacuum along +z. The minima and saddles are r²SCAN+rVV10's. The slab is periodic in its plane, so two bonded atoms may be printed a cell apart.", "the path's start": "Ni49 0.01 5.65 11.97; Ni50 -1.21 7.78 11.99; Ni54 1.24 7.78 11.98; Ni61 -2.44 5.65 11.96; C65 -2.29 7.12 15.26; H66 -2.37 6.13 14.80; F67 -1.21 7.77 14.76; F68 -2.15 7.04 16.58; F69 -3.37 7.86 14.98", "the saddle": "Ni49 0.01 5.62 12.01; Ni50 -1.25 7.79 12.00; Ni54 1.26 7.79 12.00; Ni61 -2.48 5.63 11.95; C65 -1.15 6.51 15.25; H66 -1.73 5.68 14.85; F67 -0.10 7.02 13.58; F68 -0.18 6.24 16.07; F69 -1.75 7.63 15.51", "the path's end": "Ni49 0.01 5.62 12.03; Ni50 -1.24 7.81 12.01; Ni54 1.28 7.81 12.01; Ni61 -2.50 5.63 12.09; C65 -2.70 5.69 13.99; H66 -3.56 5.14 14.39; F67 0.04 7.10 13.40; F68 -1.59 5.20 14.63; F69 -2.85 7.00 14.42"}, "run_times": ["search for the step's paths with the learned potential PET-MAD and D3(BJ) (69 atoms): 6,214 s on 16 vCPUs (AMD EPYC).", "starts for a second search with the learned potential PET-MAD and D3(BJ) (69 atoms): 252 s on 8 vCPUs (AMD EPYC).", "searches for saddles and their ends with a learned potential, and not DFT (69 atoms): 152 s on one shared H100.", "single points on a second search's paths with the learned potential PET-MAD and D3(BJ) (69 atoms): 42 s on 4 vCPUs (AMD EPYC).", "r²SCAN+rVV10 relaxation, with the learned potential PET-MAD choosing the steps, 8 runs (64 to 69 atoms): 556 to 2,712 s each on 16 vCPUs (AMD EPYC, AMD EPYC 9755, Intel Xeon, Intel Xeon 6975P-C).", "r²SCAN+rVV10 single point, with a search for lower electronic states, 11 runs (64 to 69 atoms): 548 to 1,236 s each on 16 vCPUs (AMD EPYC, AMD EPYC 9755, Intel Xeon, Intel Xeon 6975P-C).", "r²SCAN+rVV10 relaxation of a molecule in the DFT code, with the learned potential PET-MAD choosing the steps (5 atoms): 20 s on 8 vCPUs (AMD EPYC).", "r²SCAN+rVV10 single point of a molecule in the DFT code, with a search for lower electronic states (5 atoms): 22 s on 8 vCPUs (AMD EPYC).", "r²SCAN+rVV10 search for saddles and their ends in the DFT code, with the learned potential PET-MAD choosing the steps (69 atoms): 11,971 s on 16 vCPUs (AMD EPYC).", "rev-vdW-DF2 single point, with a search for lower electronic states, 2 runs (64 to 69 atoms): 171 to 353 s each on 16 vCPUs (AMD EPYC, Intel Xeon 6975P-C).", "RPBE single point, with a search for lower electronic states, 2 runs (64 to 69 atoms): 219 to 323 s each on 16 vCPUs (AMD EPYC, AMD EPYC 9755).", "rev-vdW-DF2 single point of a molecule in the DFT code, with a search for lower electronic states (5 atoms): 11 s on 8 vCPUs (AMD EPYC).", "RPBE single point of a molecule in the DFT code, with a search for lower electronic states (5 atoms): 7 s on 8 vCPUs (AMD EPYC).", "rev-vdW-DF2 single points on 3 structures in the DFT code, with a search for lower electronic states (69 atoms): 966 s on 16 vCPUs (Intel Xeon 6975P-C).", "RPBE single points on 3 structures in the DFT code, with a search for lower electronic states (69 atoms): 939 s on 16 vCPUs (Intel Xeon 6975P-C).", "r²SCAN+rVV10 force constants by finite differences in the DFT code, 4 runs (64 to 69 atoms): 532 to 4,198 s each on 16 vCPUs (AMD EPYC, Intel Xeon 6975P-C).", "r²SCAN+rVV10 force constants by finite differences in the DFT code (5 atoms): 59 s on 8 vCPUs (AMD EPYC)."]}